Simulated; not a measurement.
{"formula": "La4NiZn", "space_group": "F-43m", "property": "optical response and colour of a metal", "method": {"name": "r²SCAN", "program": "dft", "known_error": "In our tests on 21 metals, its reflectance near 633 nm missed the measured one by 4 percentage points in the median, but by 19 to 28 in copper, TiN and AuAl₂, and in an earlier test by 38 in VN."}, "notes": ["The spectrum is that of independent particles, without local fields or spin–orbit coupling. The free electrons' damping isn't calculated, but taken as 0.1 eV. The transitions between bands are smeared by 0.1 eV, and their lifetimes, which would smooth peaks and dips, are left out.", "A reflectance is a flat surface's at normal incidence, and the colour is that of its mirror reflection in daylight. They and ε are means over polarisations. The film is free-standing and has that mean ε, and the sunlight is AM1.5G. The sphere is far smaller than the wavelength, and a value for a range is a mean over photon energy.", "r²SCAN misplaces the f levels of La, so the transitions from or to them are unreliable.", "The lowest plasmon is taken as the first energy at which ε₁ rises through zero with an ε₂ under 2, or under 5 if that zero is sharp. The strongest peak of energy loss can lie far higher. Over 8 eV ε₁ often grazes zero, so the plasmon can be many eV wide, and another zero could have counted. Its energy hasn't been tested against measurement."], "values": {"unscreened_plasma_energy_of_free_electrons_eV": 1.43, "lowest_plasmon_eV": 10.12, "interband_onset_eV": null, "reflectance_percent": {"450 nm": 61, "550 nm": 67, "633 nm": 70, "650 nm": 70}, "permittivity_at_633_nm": {"ε1": -15, "ε2": 22}, "interband_ε2": {"0.5 eV": 98, "0.75 eV": 77, "1 eV": 64, "1.25 eV": 51, "1.5 eV": 37, "2 eV": 20, "3 eV": 10, "5 eV": 5.0}, "plasmonic_quality_−ε1/ε2_at_633_nm": 0.67, "colour_CIELAB": {"L*": 85, "a*": -1, "b*": 6, "C*": 6}, "sunlight_absorbed_by_an_opaque_piece_percent": 32, "daylight_through_a_10_nm_film_percent": 22, "absorption_of_a_small_sphere_in_water_um2_per_um3": {"400 to 700 nm": 17, "700 to 1350 nm": 3.2}, "mean_interband_ε2_from_800_to_2500_nm": 63}, "structure": {"cell": {"a": 13.93}, "sites": [["La", "16e", 0.0991, 0.0991, 0.0991], ["La", "24f", 0.3119, 0, 0], ["La", "24g", 0.5529, 0.25, 0.25], ["Ni", "16e", 0.8916, 0.8916, 0.8916], ["Zn", "16e", 0.3238, 0.3238, 0.3238]], "relaxed_in": "r²SCAN", "starting_structure": "a guess, made by putting other elements into a known structure and scaling its cell"}, "ground_state": {"method": "r²SCAN", "program": "dft", "energy_above_hull_meV_per_atom": 22, "magnetic_order": "none"}, "notes_on_the_results": {"notes": ["With the transitions between bands, the lowest plasmon lies at 10.12 eV, where the mean ε₁ rises through zero and ε₂, with the free electrons' part, is 0.71.", "The mean ε₂ of the transitions between bands is already over 1 at 0.3 eV, the lowest energy that is looked at, so no onset is given. A clear window, in which it stays under 1 just above the plasmon, is looked for only where the plasmon lies under 5 eV.", "The absorption of a small sphere of it in water has no strong, clear peak between 0.5 and 5 eV, but rises to 107 μm² per μm³ by 5 eV. The sphere's plasmon needs ε₁ near −3.5 and a small ε₂."]}, "run_times": {"this_property": ["r²SCAN single point with independent-particle optics (24 atoms, 5×5×5 k-mesh, 544 bands, k·p interpolation between the k-points): 12 min on 4 vCPUs (Intel Xeon)."]}}